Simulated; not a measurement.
{"formula": "AgPtO2", "space_group": "P2/m", "property": "relaxed structure and formation energy", "method": {"name": "r²SCAN", "program": "dft", "known_error": "On oxides and halides in our tests, it missed measured formation enthalpies by 0.07 eV per atom and volumes by 1% on average. Its competing phases and elements may have used any of our builds. Put on one zero, their energies agreed within 0.13 meV per atom in nine of ten, but about one magnetic run in fifty ended in another state."}, "notes": ["A learned potential took the relaxation's first steps, and DFT finished it. No distortion of lower symmetry was looked for, except any that an order of spins or orbitals brings, so the crystal may be unstable against one.", "The values with spin–orbit coupling rest on a further run, with no atom moved. All the others leave it out.", "The hull is built from a list of measured and predicted phases of these elements, in the same method. Most of those were relaxed by a learned potential and then loosely by DFT, which in a few left the potential's cell as it was.", "In our tests the cohesive energies of 22 transition metals missed by 0.4 eV per atom on average, and a compound carries its elements' errors in proportion.", "A label such as Ag1 counts that element's sites, in the structure's order.", "The formation energy is relative to fcc Ag, fcc Pt and O₂ molecules.", "The relaxed crystal is itself among the listed phases, one from the Materials Project.", "r²SCAN puts Cu's and Ag's filled d levels too high, so such a compound's gap is typically 0.8 to 1.5 eV too narrow, and can close."], "caution": "Some of these results are doubtful; see the notes after them.", "structure": {"cell": {"a": 6.244, "b": 3.091, "c": 6.358, "beta": 117.71}, "sites": [["Ag", "1a", 0, 0, 0], ["Ag", "1c", 0, 0, 0.5], ["Pt", "1d", 0.5, 0, 0], ["Pt", "1h", 0.5, 0.5, 0.5], ["O", "2m", 0.2666, 0, 0.3667], ["O", "2n", 0.4119, 0.5, 0.769]], "relaxed_in": "r²SCAN", "before_relaxation": {"source": "a calculated one from the Materials Project", "space_group": "P2/m", "cell": {"a": 6.337, "b": 3.139, "c": 6.446, "beta": 117.7}, "sites": [["Ag", "1a", 0, 0, 0], ["Ag", "1c", 0, 0, 0.5], ["Pt", "1d", 0.5, 0, 0], ["Pt", "1h", 0.5, 0.5, 0.5], ["O", "2m", 0.2663, 0, 0.3684], ["O", "2n", 0.4148, 0.5, 0.7717]]}}, "values": {"formation_energy_eV_per_atom": -0.46, "energy_above_hull_meV_per_atom": 23, "cohesive_energy_eV_per_atom": 4.02, "band_gap_eV": 0.64, "gap_is_direct": false, "least_direct_gap_eV": 1.02, "density_g_per_cm3": 10.24, "volume_Å3_per_atom": 13.58, "magnetic_order": "none", "formation_energy_with_spin_orbit_eV_per_atom": -0.467, "band_gap_with_spin_orbit_eV": 0.65, "least_direct_gap_with_spin_orbit_eV": 0.99, "dimensions_of_bonding": 3, "is_polar": false, "nearest_neighbours_Å": {"Pt–O": 2.02, "Ag–O": 2.14}, "neighbours": {"Ag1": "2 O at 2.14 Å (180° apart), 4 Ag (2 at 3.09 and 2 at 3.18 Å) and 2 Pt at 3.12 Å", "Ag2": "6 O (2 at 2.19 and 4 at 2.80 Å, the nearest two 180° apart) and 4 Ag (2 at 3.09 and 2 at 3.18 Å)", "Pt1": "4 O at 2.02 Å [PtO₄ square, angles 80 to 100°]", "Pt2": "6 O (4 at 2.02 and 2 at 2.03 Å) [PtO₆ octahedron, angles 80 to 100°]", "O1": "2 Pt at 2.02 Å and 2 Ag at 2.14 and 2.19 Å", "O2": "3 Pt (2 at 2.02 and 1 at 2.03 Å) and 2 Ag at 2.80 Å"}, "shortest_distances_of_other_pairs_Å": {"Pt–Pt": 3.09}, "lowest_mixture_of_other_formulas": [{"formula": "AgPt3O6", "space_group": "Cmmm", "share_of_atoms": 0.833, "formation_energy_eV_per_atom": -0.58, "structure_is_from": "Alexandria"}, {"formula": "Ag", "share_of_atoms": 0.167}], "energy_above_that_mixture_meV_per_atom": 23}, "notes_on_the_results": {"notes": ["With a gap as narrow as this crystal's, r²SCAN can put the wrong valley lowest, as it does in Ge.", "Through its 2 O, Ag1 shares corners with 2 Ag (Ag–O–Ag 94°) and 4 Pt. Through its 6 O, Ag2 shares edges with 2 Ag and 6 Pt, and corners with 2 Ag (Ag–O–Ag 94°) and 4 Pt. Through its 4 O, Pt1 shares edges with 2 Ag and 2 Pt, and corners with 4 Ag and 4 Pt (Pt–O–Pt 122°). Through its 6 O, Pt2 shares edges with 4 Ag and 2 Pt, and corners with 4 Ag and 4 Pt (Pt–O–Pt 122°).", "Learned potentials relaxed some other structures of this formula and put them higher, and DFT didn't calculate them, so one may still be lower. The nearest are in space groups C2/m and Pmna, and are estimated to lie about 25 and 65 meV per atom higher.", "No lower state came from starting with parallel or opposed spins.", "The band gap is indirect, from Γ to a point near k = (0.49, 0.3, 0.02). The least direct gap lies at the zone-boundary point k = (0.5, 0, −0.5). Here k is in the reciprocal axes of the conventional cell."]}, "run_times": {"relaxation_and_ground_state": ["r²SCAN single point, 6 runs (8 atoms): from 3 s (112 k-points, light settings) to 16 s (384 k-points) on 4 vCPUs, summing to 52 s.", "r²SCAN relaxation (8 atoms, 168 k-points, 5 steps): 7 s on 16 vCPUs (AMD EPYC).", "r²SCAN single point with band energies (8 atoms, 200 k-points, bands at 315 k-points): 8 s on 16 vCPUs (AMD EPYC).", "r²SCAN single point with band energies, 2 runs (8 atoms, 200 k-points): 6 s (bands at 37 k-points) and 6 s (bands at 26 k-points) on 4 vCPUs.", "r²SCAN+SOC single point with band energies (8 atoms, 112 k-points, bands at 13 k-points): 18 s on 4 vCPUs (Intel Xeon 6975P-C).", "Together these used 9.5 vCPU-minutes."]}}